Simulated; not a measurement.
{"formula": "ZnC4N4H2S6", "space_group": "Pbcn", "property": "orbital make-up of the electronic states", "method": {"name": "r²SCAN+rVV10, with Löwdin's projections of the states", "program": "our DFT code", "known_error": "In our tests on 61 crystals, our DFT code and VASP agreed within 0.05 eV on a centre and 1 point on a share nine times in ten, but another choice of orbitals often changes a share by 10 to 60% of itself, and typically moves a centre by 0.1 eV, or by 0.3 for an early metal's d and 0.7 for a metal's p."}, "notes": ["Our DFT code projects the states on free atoms' orbitals, made orthogonal by Löwdin's method, and our own script averages over energy, so counts and shares are approximate.", "A shell's centre is the mean energy of the middle 80% of its filled states, over all its element's atoms, and its marks are the means around their 10% and 90% points. Its count includes its share of the bonds, so a formally empty shell has one too.", "In our tests against measurement (in arXiv:1505.05245 and arXiv:2007.11150), r²SCAN put the d states of Zn and Cd 1.6 to 3.2 eV too high.", "Energies are from the valence-band top, and states are counted down to −12 eV, or −17 for Zn 3d. A shell may have gaps between its marks, so its centre is a mean and needn't be a level. Weight in a distant band can pull a mark far out, and the centre too.", "The shares of the highest filled and the lowest empty state are means over any states that are degenerate with them. Those within 0.3 eV can differ, since a flatter band nearby can outweigh that state.", "The rest of the states lies in shells that aren't named, such as most elements' outer s, or in no orbital, as between the atoms. Most metals' empty p shells aren't projected on, so their neighbours' counts and shares take in part of that weight.", "The remaining notes are on the crystal's structure and ground state.", "The gap in r²SCAN+rVV10 is typically 20 to 30% too narrow, by our tests."], "caution": "Some of these results are doubtful; see the notes after them.", "values": {"filled_shells": {"Zn 3d": {"electrons_per_atom": 10.0, "centre_eV": -6.09, "lower_mark_eV": -6.6, "upper_mark_eV": -5.1}, "C 2p": {"electrons_per_atom": 2.2, "centre_eV": -5.65, "lower_mark_eV": -10.0, "upper_mark_eV": -2.6}, "N 2p": {"electrons_per_atom": 3.3, "centre_eV": -6.04, "lower_mark_eV": -11.1, "upper_mark_eV": -1.6}, "H 1s": {"electrons_per_atom": 0.5, "centre_eV": -8.81, "lower_mark_eV": -11.3, "upper_mark_eV": -4.6}, "S 3p": {"electrons_per_atom": 4.2, "centre_eV": -2.89, "lower_mark_eV": -6.8, "upper_mark_eV": -0.5}}, "shares_within_0.3_eV_of_the_valence_band_top_percent": {"S 3p": 70, "N 2p": 23, "C 2p": 4, "Zn 3d": 1, "the rest": 2}, "shares_within_0.3_eV_of_the_conduction_band_bottom_percent": {"C 2p": 46, "S 3p": 26, "N 2p": 13, "the rest": 14}, "shares_of_the_highest_filled_state_percent": {"S 3p": 77, "N 2p": 18, "C 2p": 3, "the rest": 1}, "shares_of_the_lowest_empty_state_percent": {"C 2p": 47, "S 3p": 24, "N 2p": 13, "H 1s": 1, "the rest": 15}}, "structure": {"cell": {"a": 12.688, "b": 11.572, "c": 7.499}, "sites": [["Zn", "4c", 0, 0.1522, 0.25], ["C", "8d", 0.0938, 0.3045, 0.5716], ["C", "8d", 0.2428, 0.1187, 0.2006], ["N", "8d", 0.168, 0.2293, 0.6189], ["N", "8d", 0.2413, 0.2316, 0.1919], ["H", "8d", 0.1566, 0.1417, 0.6176], ["S", "8d", 0.0287, 0.2757, 0.0073], ["S", "8d", 0.145, 0.0326, 0.287], ["S", "8d", 0.1408, 0.4416, 0.6158]], "relaxed_in": "r²SCAN+rVV10", "starting_structure": "a measured one from the Crystallography Open Database"}, "ground_state": {"method": "r²SCAN+rVV10", "program": "our DFT code", "energy_above_hull_meV_per_atom": 253, "magnetic_order": "none"}, "notes_on_the_results": {"notes": ["What a shell has below the lowest energy that is counted, as in the 2s bands of N, O and F, is left out, so its count can be short. That limit may run through a band here, so the marks and centres of N 2p and H 1s may depend on it."]}, "run_times": {"this_property": ["Our DFT code, r²SCAN+rVV10 single point with density of states (68 atoms, 36 k-points, 200-point k-mesh for the density of states): 4.1 min on 16 vCPUs (Intel Xeon)."]}}